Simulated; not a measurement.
{"formula": "C12H26Cl2N6O12Pd", "space_group": "P-1", "property": "relaxed structure and formation energy", "method": {"name": "r²SCAN+rVV10", "program": "dft", "known_error": "On molecular and organic crystals with hydrogen in our tests, none with a Hubbard U, it put 14 formation energies 0.1 eV per atom below their measured enthalpies, and made volumes 5% too small, on average. Its competing phases and elements may have used any of our builds. Put on one zero, their energies agreed within 0.13 meV per atom in nine of ten, but about one magnetic run in fifty ended in another state."}, "notes": ["The hull is built from a list of measured and predicted phases of these elements, in the same method. Most of those were relaxed by a learned potential and then loosely by DFT, which in a few left the potential's cell as it was.", "In our tests the cohesive energies of 22 transition metals missed by 0.4 eV per atom on average, and a compound carries its elements' errors in proportion.", "The formation energy leaves out zero-point energy, which matters with so much hydrogen, and in our tests those of compounds rich in N–H bonds lay 0.06 to 0.19 eV per atom below their measured enthalpies.", "The cohesive energy is relative to free atoms, and not to free molecules.", "An organic compound can lie far above the hull and still keep, since its bonds change only over high barriers.", "The groups are judged by their atoms' distances, and leave out bonds to metals.", "A label such as N1 counts that element's sites, in the structure's order.", "The formation energy is relative to N₂ molecules, H₂ molecules, fcc Pd (ferromagnetic in r²SCAN+rVV10, unlike the real metal; the moments lower that metal by about 10 meV per Pd atom), graphite, O₂ molecules and Cl₂ molecules.", "Our list of phases has no other structure of this formula, so none was compared.", "In a crystal of molecules, the gap in r²SCAN+rVV10 was typically 35 to 45% narrower than by G₀W₀ in our tests."], "structure": {"cell": {"a": 8.021, "b": 8.288, "c": 9.151, "alpha": 66.85, "beta": 68.17, "gamma": 69.98}, "sites": [["N", "2i", 0.024, 0.7304, 0.1267], ["N", "2i", 0.2807, 0.9322, 0.9117], ["N", "2i", 0.3583, 0.3005, 0.794], ["H", "2i", 0.0058, 0.3225, 0.9428], ["H", "2i", 0.0587, 0.261, 0.6305], ["H", "2i", 0.0747, 0.4601, 0.6502], ["H", "2i", 0.2513, 0.5065, 0.1561], ["H", "2i", 0.2503, 0.6927, 0.2087], ["H", "2i", 0.2995, 0.7017, 0.8578], ["H", "2i", 0.3159, 0.986, 0.6611], ["H", "2i", 0.3292, 0.9628, 0.9841], ["H", "2i", 0.3757, 0.4556, 0.4753], ["H", "2i", 0.3784, 0.2654, 0.4303], ["H", "2i", 0.4813, 0.6845, 0.9349], ["H", "2i", 0.4393, 0.7382, 0.5013], ["H", "2i", 0.5115, 0.9864, 0.7101], ["Pd", "1a", 0, 0, 0], ["C", "2i", 0.0965, 0.3134, 0.7033], ["C", "2i", 0.2225, 0.6533, 0.1207], ["C", "2i", 0.302, 0.232, 0.689], ["C", "2i", 0.3332, 0.7334, 0.947], ["C", "2i", 0.3607, 0.0269, 0.7378], ["C", "2i", 0.4126, 0.3088, 0.5115], ["O", "2i", 0.0812, 0.3274, 0.117], ["O", "2i", 0.1053, 0.8488, 0.6478], ["O", "2i", 0.1428, 0.226, 0.3749], ["O", "2i", 0.2037, 0.0162, 0.235], ["O", "2i", 0.3179, 0.4626, 0.7696], ["O", "2i", 0.4437, 0.1901, 0.8919], ["Cl", "2i", 0.0794, 0.1785, 0.2712]], "relaxed_in": "r²SCAN+rVV10", "before_relaxation": {"source": "a measured one from the Crystallography Open Database", "space_group": "P-1", "cell": {"a": 8.105, "b": 8.37, "c": 9.437, "alpha": 69.04, "beta": 68.6, "gamma": 71.53}, "sites": [["N", "2i", 0.0163, 0.7409, 0.1186], ["N", "2i", 0.2745, 0.9318, 0.9151], ["N", "2i", 0.371, 0.2873, 0.7955], ["H", "2i", 0.0135, 0.3096, 0.937], ["H", "2i", 0.0662, 0.2555, 0.6536], ["H", "2i", 0.0909, 0.423, 0.6743], ["H", "2i", 0.2336, 0.538, 0.1373], ["H", "2i", 0.2404, 0.6947, 0.1886], ["H", "2i", 0.2959, 0.7028, 0.8726], ["H", "2i", 0.3223, 0.9763, 0.6814], ["H", "2i", 0.3227, 0.9592, 0.9745], ["H", "2i", 0.3806, 0.4107, 0.4946], ["H", "2i", 0.3833, 0.2401, 0.4599], ["H", "2i", 0.45, 0.6941, 0.941], ["H", "2i", 0.4601, 0.7529, 0.4838], ["H", "2i", 0.4875, 0.9834, 0.7256], ["Pd", "1a", 0, 0, 0], ["C", "2i", 0.1055, 0.2969, 0.7172], ["C", "2i", 0.2101, 0.6646, 0.1123], ["C", "2i", 0.3055, 0.217, 0.6989], ["C", "2i", 0.3219, 0.7376, 0.9485], ["C", "2i", 0.3565, 0.0189, 0.7475], ["C", "2i", 0.4123, 0.2851, 0.5263], ["O", "2i", 0.0684, 0.3303, 0.1287], ["O", "2i", 0.096, 0.8512, 0.658], ["O", "2i", 0.1392, 0.2336, 0.3642], ["O", "2i", 0.1935, 0.0328, 0.2342], ["O", "2i", 0.3413, 0.443, 0.7696], ["O", "2i", 0.4501, 0.1854, 0.8891], ["Cl", "2i", 0.073, 0.1896, 0.2719]]}}, "values": {"formation_energy_eV_per_atom": -0.214, "energy_above_hull_meV_per_atom": 561, "cohesive_energy_eV_per_atom": 4.0, "band_gap_eV": 2.45, "gap_is_direct": false, "least_direct_gap_eV": 2.46, "density_g_per_cm3": 2.05, "volume_Å3_per_atom": 8.57, "magnetic_order": "none", "covalent_groups_of_non_metals_per_formula_unit": {"C12H26N6O4": 1, "ClO4": 2}, "dimensions_of_bonding": 0, "is_polar": false, "nearest_neighbours_Å": {"N–H": 1.02, "H–C": 1.09, "N–O": 1.22, "O–Cl": 1.44, "C–C": 1.51, "N–Pd": 2.04}, "neighbours": {"N1 and N2": "1 H at 1.02 to 1.03 Å, 2 C at 1.47 to 1.49 Å (C–N–C 112°) and 1 Pd at 2.04 to 2.05 Å", "N3": "2 O at 1.22 Å (125° apart) and 1 C at 1.54 Å", "H1": "1 N at 1.03 Å, facing 1 O at 1.92 Å (N–H···O 159°)", "H2, H3, H4, H5, H6, H7, H9, H10, H11, H12 and H13": "1 C at 1.09 to 1.10 Å", "H8": "1 N at 1.02 Å, facing 1 O at 2.11 Å (N–H···O 121°)", "Pd": "4 N (2 at 2.04 and 2 at 2.05 Å) [PdN₄ square, angles 85 to 95°]", "C1, C2, C4 and C5": "2 H at 1.09 to 1.10 Å (109 to 110° apart), 1 N at 1.47 to 1.49 Å and 1 C at 1.51 to 1.53 Å (N–C–C 107 to 115°)", "C3": "3 C (1 at 1.52 and 2 at 1.53 Å) and 1 N at 1.54 Å", "C6": "3 H at 1.09 Å and 1 C at 1.53 Å", "O1, O2, O3 and O4": "1 Cl at 1.44 to 1.46 Å", "O5 and O6": "1 N at 1.22 Å", "Cl": "4 O (1 at 1.44, 2 at 1.45 and 1 at 1.46 Å)"}, "lowest_mixture_of_other_formulas": [{"formula": "NH4HCO3", "space_group": "Pccn", "share_of_atoms": 0.593, "formation_energy_eV_per_atom": -0.965, "structure_is_from": "the Materials Project"}, {"formula": "NH4Cl", "space_group": "P-43m", "share_of_atoms": 0.203, "formation_energy_eV_per_atom": -0.706, "structure_is_from": "the Materials Project"}, {"formula": "C", "share_of_atoms": 0.127}, {"formula": "C3H3O3N3", "space_group": "C2/c", "share_of_atoms": 0.034, "formation_energy_eV_per_atom": -0.711, "structure_is_from": "the Materials Project"}, {"formula": "CO2", "space_group": "Pa-3", "share_of_atoms": 0.025, "formation_energy_eV_per_atom": -1.384, "structure_is_from": "the Materials Project"}, {"formula": "Pd", "share_of_atoms": 0.017}], "energy_above_that_mixture_meV_per_atom": 561}, "measured": ["Measured at an unlisted temperature: a = 8.105 Å, b = 8.370 Å, c = 9.437 Å, α = 69.04°, β = 68.60° and γ = 71.53° (Inorganic Chemistry, 1996; COD 4323877). The relaxed volume is 7.0% smaller. In the measured cell, the relaxed fractional coordinates put every atom but H within 0.21 Å of its measured place, and every H within 0.35 Å. A measured place of H is often rough, above all where it was found with X-rays, which hardly see H and put it too near the atom that it is bonded to. One Cl atom's 4 nearest O in the measured crystal lie at a mean of 1.41 Å, and in the relaxed one the same atoms lie at a mean of 1.45 Å. Either the calculation or the measurement may be at fault, since published coordinates are often much less sure than the cell."], "notes_on_the_results": {"notes": ["DFT reaches this structure both by itself and after a learned potential has taken the relaxation's first steps. No distortion of lower symmetry was looked for, except any that an order of spins or orbitals brings, so the crystal may be unstable against one.", "Its volume ends 7% smaller than in the measured structure from which it began. The calculation leaves out thermal and zero-point expansion.", "The strongest bonds, judged by their lengths, form separate PdC₁₂O₄N₆H₂₆ and ClO₄ groups, and the shortest contact between those is H–O at 1.92 Å. Between atoms other than H it is O–O at 2.84 Å.", "No moments survive from a start with parallel spins.", "The band gap is indirect, from a point near k = (0.33, −0.4, 0.02) to the zone-boundary point k = (0.5, 0, 0). The least direct gap lies at the zone-boundary point k = (0.5, 0, 0). Here k is in the reciprocal axes of the conventional cell."]}, "run_times": {"relaxation_and_ground_state": ["The learned potential PET-MAD, first guess at the structure, which DFT may not use (59 atoms): 43 s on 4 vCPUs (Intel Xeon).", "r²SCAN+rVV10 single point, 2 runs (59 atoms, 3×3×3 k-mesh, spin-polarised): 17 to 21 s each on 16 vCPUs.", "r²SCAN+rVV10 relaxation, 5 runs (59 atoms): from 11 s (3×3×3 k-mesh, 2 steps) to 49 s (3×3×3 k-mesh, 13 steps) on 16 vCPUs (AMD EPYC), summing to 2.0 min.", "r²SCAN+rVV10 single point with band energies, 2 runs (59 atoms, 3×3×3 k-mesh): 18 s (bands at 39 k-points) and 33 s (bands at 108 k-points) on 16 vCPUs (AMD EPYC).", "Together these used 59 vCPU-minutes."]}}